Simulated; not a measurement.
{"series": "added HF (1/2 for each (1×1) cell), on bare (100) faces of the class: group IV", "what_changes": "the material, and with it the slab's cell and thickness", "about": "These values are gathered from the members' own records, and the series may have further members that aren't given here. A pair of members is compared in the methods that have both. The methods disagree on it if two put it in opposite orders, each by more than any stated margin, and it's otherwise too close to tell if one is within that margin. Signs are counted likewise. A percentage is null where the mean size is within the margin. Agreement between methods doesn't show that they're right.", "quantities": [{"quantity": "the mean energy of HF(g) → HF(surface, split or whole), in eV", "methods_and_checks": ["r²SCAN+rVV10, on the lowest structures that a search on learned potentials and DFT's relaxations found. A mean or a change counts from the starting surface. RPBE, rev-vdW-DF2 and HSE06 are single points on the r²SCAN+rVV10 structures and lattice, and of those only rev-vdW-DF2 has dispersion. The cell keeps the untreated lattice, so a modified layer can be strained. Energies have no zero-point, thermal or spin–orbit terms, and none is a barrier. Against measurements, r²SCAN+rVV10 overbound atoms on metals by a mean 12% of their bonds (28% for halogens), where RPBE erred by 5%, and its shifts of levels were off by 38%. Both missed our marks. No binding energy was checked on a semiconductor."], "members": [{"member": "bare Ge(100), with buckled dimers (p(2×2)), at 3.1 per nm²", "note": "The added atoms lie on the surface, and break none of its back bonds. Still whole: 0 of the 4 HF.", "r²SCAN+rVV10": -1.69, "RPBE": -1.05, "rev-vdW-DF2": -1.27, "HSE06": -1.47}, {"member": "bare Si(100), with buckled dimers (p(2×2)), at 3.4 per nm²", "note": "The added atoms lie on the surface, and break none of its back bonds. Still whole: 0 of the 4 HF.", "r²SCAN+rVV10": -3.17, "RPBE": -2.6, "rev-vdW-DF2": -2.86, "HSE06": -3.0}, {"member": "bare Si₀.₅Ge₀.₅(100), with buckled dimers (p(2×2)), at 3.3 per nm²", "note": "The added atoms lie on the surface, and break none of its back bonds. Still whole: 0 of the 4 HF.", "r²SCAN+rVV10": -2.74, "RPBE": -2.06, "rev-vdW-DF2": -2.33, "HSE06": -2.54}, {"member": "bare diamond(100), with symmetric dimers (2×1), at 7.9 per nm²", "note": "The added atoms lie on the surface, and break none of its back bonds. Still whole: 0 of the 8 HF.", "r²SCAN+rVV10": -3.29, "RPBE": -2.66, "rev-vdW-DF2": -3.05, "HSE06": -3.15}], "agreement": {"margin": 0.03, "all methods": {"on_each_member's_sign": {"agree": 4, "disagree": 0}, "on_each_pair's_order": {"agree": 6, "disagree": 0}}, "RPBE against r²SCAN+rVV10": {"on_each_member's_sign": {"agree": 4, "disagree": 0}, "on_each_pair's_order": {"agree": 6, "disagree": 0}, "mean_difference": 0.63, "mean_absolute_difference_as_percent_of_the_mean_size": 23.1, "mean_absolute_difference_in_changes_between_members_as_percent_of_their_mean_size": 6.5}, "rev-vdW-DF2 against r²SCAN+rVV10": {"on_each_member's_sign": {"agree": 4, "disagree": 0}, "on_each_pair's_order": {"agree": 6, "disagree": 0}, "mean_difference": 0.345, "mean_absolute_difference_as_percent_of_the_mean_size": 12.7, "mean_absolute_difference_in_changes_between_members_as_percent_of_their_mean_size": 12.2}, "HSE06 against r²SCAN+rVV10": {"on_each_member's_sign": {"agree": 4, "disagree": 0}, "on_each_pair's_order": {"agree": 6, "disagree": 0}, "mean_difference": 0.183, "mean_absolute_difference_as_percent_of_the_mean_size": 6.7, "mean_absolute_difference_in_changes_between_members_as_percent_of_their_mean_size": 5.2}}}, {"quantity": "the rise of the vacuum level over the slab's inside, in eV", "methods_and_checks": ["r²SCAN+rVV10, on the lowest structures that a search on learned potentials and DFT's relaxations found. A mean or a change counts from the starting surface. RPBE, rev-vdW-DF2 and HSE06 are single points on the r²SCAN+rVV10 structures and lattice, and of those only rev-vdW-DF2 has dispersion. The cell keeps the untreated lattice, so a modified layer can be strained. Energies have no zero-point, thermal or spin–orbit terms, and none is a barrier. Against measurements, r²SCAN+rVV10 overbound atoms on metals by a mean 12% of their bonds (28% for halogens), where RPBE erred by 5%, and its shifts of levels were off by 38%. Both missed our marks. No binding energy was checked on a semiconductor."], "members": [{"member": "bare Ge(100), with buckled dimers (p(2×2)), at 3.1 per nm²", "r²SCAN+rVV10": 0.98, "RPBE": 1.04, "rev-vdW-DF2": 1.07, "HSE06": 1.1}, {"member": "bare Si(100), with buckled dimers (p(2×2)), at 3.4 per nm²", "r²SCAN+rVV10": 0.36, "RPBE": 0.41, "rev-vdW-DF2": 0.43, "HSE06": 0.44}, {"member": "bare Si₀.₅Ge₀.₅(100), with buckled dimers (p(2×2)), at 3.3 per nm²", "r²SCAN+rVV10": 0.38, "RPBE": 0.47, "rev-vdW-DF2": 0.49, "HSE06": 0.49}, {"member": "bare diamond(100), with symmetric dimers (2×1), at 7.9 per nm²", "r²SCAN+rVV10": -0.28, "RPBE": -0.35, "rev-vdW-DF2": -0.37, "HSE06": -0.22}], "agreement": {"margin": 0.03, "all methods": {"on_each_member's_sign": {"agree": 4, "disagree": 0}, "on_each_pair's_order": {"agree": 5, "disagree": 0, "too_close_to_tell": 1}}, "RPBE against r²SCAN+rVV10": {"on_each_member's_sign": {"agree": 4, "disagree": 0}, "on_each_pair's_order": {"agree": 5, "disagree": 0, "too_close_to_tell": 1}, "mean_difference": 0.0325, "mean_absolute_difference_as_percent_of_the_mean_size": 13.5, "mean_absolute_difference_in_changes_between_members_as_percent_of_their_mean_size": 12.9}, "rev-vdW-DF2 against r²SCAN+rVV10": {"on_each_member's_sign": {"agree": 4, "disagree": 0}, "on_each_pair's_order": {"agree": 5, "disagree": 0, "too_close_to_tell": 1}, "mean_difference": 0.045, "mean_absolute_difference_as_percent_of_the_mean_size": 18.0, "mean_absolute_difference_in_changes_between_members_as_percent_of_their_mean_size": 16.3}, "HSE06 against r²SCAN+rVV10": {"on_each_member's_sign": {"agree": 4, "disagree": 0}, "on_each_pair's_order": {"agree": 5, "disagree": 0, "too_close_to_tell": 1}, "mean_difference": 0.0925, "mean_absolute_difference_as_percent_of_the_mean_size": 18.5, "mean_absolute_difference_in_changes_between_members_as_percent_of_their_mean_size": 5.5}}}]}